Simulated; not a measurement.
{"property": "segregation of a dopant, solute or vacancy to a planar fault", "host": "Zr", "host_structure": "hcp", "fault": "I2 stacking fault on (0 0 0 1)", "guest": "Au on a site of Zr", "series": ["Guests on sites of Zr at the I2 stacking fault on (0 0 0 1) in hcp Zr"], "definition": "A segregation energy is that of the cell with the guest at a site, less that with it at the reference, 11.6 Å from the fault's middle. A negative one means that the fault binds the guest.", "method": "r²SCAN, with plane waves and PAW, in a fixed periodic cell of 120 sites, in which the faults lie 26 Å apart and the guest 11.2 Å from its images. The learned potential PET-MAD, which knows no charge, relaxed 12 starts, with the guest or its neighbours pushed off each site. r²SCAN relaxed every atom, from each ideal site, keeping each start's symmetry. The plane waves faded out smoothly about a cutoff of 420 eV, with Gaussian smearing of 0.2 eV, and energies are taken to zero width. It was relaxed on 3×3×1 k-points, and its energy is on 6×6×2. The DFT code's search for lower electronic states ran on each final structure, on the coarser mesh, and included magnetic ones. PBEsol and RPBE repeated the main sites as single points on r²SCAN's structures, at 330 and 330 eV. The structures were scaled by 0.986 for PBEsol and 1.007 for RPBE, which brings the pure host to that functional's own volume. There is no spin–orbit coupling, and no vibration or temperature. Neighbours are listed out to 3.89 Å, or to 1.22 times the nearest one's distance if that is more.", "known_errors": "No segregation energy has been checked directly. The changes that they imply in an intrinsic fault's energy missed their check against four measured alloys of Cu and Ag, with 5 to 10% of solute: all fell, as measured, but the median error was 75% (8 mJ/m²), and the three of Cu fell too far. Wider or longer cells, or denser k-meshes, moved the energies of ten substitutional solutes in nonmagnetic elemental metals by 0.005 eV (5%) on average, and at most by 0.02. Larger cells weren't tried in compounds. A search with three times the starts and no symmetry changed one of 13 cases drawn at random, none of them an interstitial, by over 0.01 eV. That was Ni in TiN, by 0.06, which can leave its site in several directions. A metal's expansion is an estimate, corrected by the finer mesh's stress and a guessed stiffness, and can differ by 0.05 Å from its relaxed structure's.", "segregation_energy_on_the_site_nearest_the_fault's_middle_eV": {"r2SCAN": -0.107, "PBEsol": -0.028, "RPBE": -0.08}, "agreement": "The methods agree on the sign. They span 0.079, or 110% of their mean size.", "lowest_site_near_the_fault": {"height_ang": -3.88, "segregation_energy_eV": {"r2SCAN": -0.224, "PBEsol": -0.145, "RPBE": -0.165}}, "sites": [{"height_ang": -1.29, "segregation_energy_eV": {"r2SCAN": -0.107, "PBEsol": -0.028, "RPBE": -0.08}, "r2SCAN": {"without_the_guest": {"stacking": "cubic", "neighbours_ang": "6 Zr at 3.195, 6 Zr at 3.245"}, "neighbours_ang": "3 Zr at 3.144, 2 Zr at 3.159, 1 Zr at 3.184, 2 Zr at 3.200, 4 Zr at 3.211", "move_off_the_site_ang": 0.01, "segregation_on_the_coarser_mesh_eV": -0.15}}, {"height_ang": -3.88, "segregation_energy_eV": {"r2SCAN": -0.224, "PBEsol": -0.145, "RPBE": -0.165}, "r2SCAN": {"without_the_guest": {"stacking": "hexagonal", "neighbours_ang": "6 Zr at 3.195, 6 Zr at 3.245"}, "neighbours_ang": "3 Zr at 3.105, 2 Zr at 3.131, 1 Zr at 3.136, 2 Zr at 3.222, 4 Zr at 3.231", "move_off_the_site_ang": 0.02, "segregation_on_the_coarser_mesh_eV": -0.258}}, {"height_ang": -9.04, "segregation_energy_eV": {"r2SCAN": 0.005}, "r2SCAN": {"without_the_guest": {"stacking": "hexagonal", "neighbours_ang": "6 Zr at 3.185, 6 Zr at 3.245"}, "neighbours_ang": "3 Zr at 3.116, 3 Zr at 3.122, 6 Zr at 3.211", "move_off_the_site_ang": 0.0, "segregation_on_the_coarser_mesh_eV": -0.004}}, {"height_ang": -11.62, "role": "the reference", "stands_at_eV": 0.0, "r2SCAN": {"without_the_guest": {"stacking": "hexagonal", "neighbours_ang": "6 Zr at 3.187, 6 Zr at 3.245"}, "neighbours_ang": "6 Zr at 3.121, 6 Zr at 3.210", "move_off_the_site_ang": 0.0}}], "change_in_the_fault's_energy_for_each_percent_of_those_sites_mJ_per_m2": {"about": "It's an estimate for dilute guests spread at random, with no segregation. One part sums the energies on the 4 atomic planes of Zr nearest the fault, and is uncertain by about 0.4, from the reference alone. The other is from the clean fault's energies in the DFT code under biaxial strains of ±2%, as each per cent changes the lattice by −0.139%, taken as alike along all axes.", "r2SCAN": -12.8, "its_parts": {"from_the_sites": -11.6, "from_the_lattice": -1.1}}, "relaxation_volume_at_the_reference_from_the_cell's_pressure_r2SCAN_ang3": -9.8, "clean_fault_r2SCAN": {"energy_mJ_per_m2": 286, "expansion_along_the_normal_ang": 0.04, "volume_for_each_site_ang3": 23.54}, "perfect_crystal_r2SCAN": {"space_group": "P6_3/mmc (194)", "unstrained_cell_to_which_the_indices_refer": {"a_ang": 3.245, "b_ang": 3.245, "c_ang": 5.155, "alpha": 90.0, "beta": 90.0, "gamma": 120.0}, "bulk_modulus_at_fixed_shape_and_sites_GPa": 95}, "structures_r2SCAN": {"about": "The atoms are those nearest the guest, in Å from it, with z along the fault's normal.", "cell_ang": [[9.734, -5.62, 0.0], [0.0, 11.24, 0.0], [-1.622, -0.937, 25.819]], "at_a_height_of_-1.29_ang": ["Au 0.000 0.000 0.000", "Zr -1.578 -0.911 -2.559", "Zr 1.576 -0.913 -2.564", "Zr -0.002 1.821 -2.564", "Zr 0.013 -1.848 2.562", "Zr -1.594 0.935 2.562", "Zr 1.626 0.939 2.572", "Zr 1.591 2.777 0.002", "Zr 3.200 -0.010 0.002", "Zr -1.613 -2.776 0.000", "Zr -3.210 -0.009 0.000", "Zr 1.608 -2.780 -0.001", "Zr -1.604 2.782 -0.001", "Zr 3.270 1.888 -2.611", "Zr -0.001 -3.778 -2.613", "Zr -3.272 1.888 -2.613", "Zr -3.282 -1.895 2.613", "Zr 3.306 -1.893 2.611", "Zr 0.013 3.810 2.611", "Zr 0.000 0.000 -5.120", "Zr -1.603 -0.926 5.146", "Zr 1.629 -0.927 5.147", "Zr 0.012 1.874 5.147", "Zr -1.617 -4.641 2.578", "Zr -4.828 0.920 2.578", "Zr 4.840 -0.932 -2.561", "Zr 1.613 4.658 -2.561", "Zr 3.227 -3.730 -2.562", "Zr -1.617 4.660 -2.562", "Zr 1.646 -4.642 2.580"], "at_the_reference": ["Au 0.000 0.000 0.000", "Zr 1.592 -0.919 2.520", "Zr 0.000 1.838 2.520", "Zr -1.592 -0.919 2.522", "Zr -1.590 -0.918 -2.526", "Zr 1.591 -0.918 -2.525", "Zr 0.001 1.837 -2.525", "Zr -1.552 -2.807 -0.005", "Zr -3.207 0.060 -0.005", "Zr 1.656 2.750 -0.005", "Zr 3.209 0.059 -0.005", "Zr 1.555 -2.810 -0.004", "Zr -1.656 2.751 -0.004", "Zr 3.271 1.888 2.593", "Zr -0.001 -3.777 2.592", "Zr -3.271 1.888 2.592", "Zr 0.001 -3.777 -2.598", "Zr -3.270 1.889 -2.598", "Zr 3.271 1.889 -2.599", "Zr -0.002 -0.001 5.057", "Zr 0.003 0.002 -5.071", "Zr -4.841 -0.915 2.563", "Zr -3.213 -3.735 2.563", "Zr 3.211 -3.736 2.566", "Zr -1.630 4.649 2.566", "Zr 4.841 -0.914 -2.569", "Zr 1.629 4.650 -2.569", "Zr 3.212 -3.735 -2.570", "Zr -1.629 4.650 -2.570", "Zr -4.829 -2.788 -0.005"]}, "run_times": ["r²SCAN relaxation of the perfect crystal, in the DFT code (2 atoms): 15 s on 8 vCPUs (AMD EPYC).", "r²SCAN relaxation of a fault, with single points of it and of the perfect crystal, in the DFT code (10 atoms): 122 s on 16 vCPUs (AMD EPYC).", "a search of a guest's sites and forms on the learned potential PET-MAD (120 atoms): 20 s on 16 vCPUs (Intel Xeon).", "r²SCAN runs of the wide cell without a guest, in the DFT code, 2 runs (120 atoms): 217 to 317 s each on 16 vCPUs (AMD EPYC, AMD EPYC 9755).", "r²SCAN relaxation and single point of a guest at one site, in the DFT code, 4 runs (120 atoms): 997 to 1,472 s each on 16 vCPUs (AMD EPYC, Intel Xeon).", "PBEsol search for the perfect crystal's volume, in the DFT code (2 atoms): 27 s on 8 vCPUs (Intel Xeon).", "PBEsol single points on r²SCAN's structures, in the DFT code, 3 runs (120 atoms): 449 to 574 s each on 16 vCPUs (AMD EPYC, Intel Xeon).", "RPBE search for the perfect crystal's volume, in the DFT code (2 atoms): 25 s on 8 vCPUs (Intel Xeon).", "RPBE single points on r²SCAN's structures, in the DFT code, 3 runs (120 atoms): 616 to 869 s each on 16 vCPUs (AMD EPYC, Intel Xeon)."]}